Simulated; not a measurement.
{"formula": "Mg30NiFeO32", "space_group": "P4/mmm", "property": "electric field gradients and quadrupole couplings", "method": {"name": "r²SCAN+U (U = 2.4 eV on Ni and 2.5 eV on Fe)", "program": "our DFT code", "known_error": "In our tests on 74 crystals, none a known magnet or with a U, 83 quadrupole couplings lay typically 10% from the measured ones, but small ones can be far off, and in four salts with nearly degenerate d orbitals Fe's Mössbauer splittings were mostly 1.6 to 3 times too large."}, "notes": ["The gradients are for atoms at rest. Vzz is the tensor's principal value of largest size. A coupling is the size of eQVzz/h, for the isotope's tabulated quadrupole moment Q (Stone, IAEA, INDC(NDS)-0833, 2021). A site's number counts its element's sites in the structure's order.", "The gradient at Ni is less sure than the known error says. In our repeats of gradients over 0.3 × 10²¹ V/m² that passed our other checks, our DFT code's and VASP's sizes differed by over a quarter at 17 of 48 sites of Ni and 12 of 44 of Ir, against 4% of all others.", "The gradients are those of the magnetic state, whose order, uneven filling of the orbitals or slight distortion can give a site a gradient or an asymmetry that the structure's symmetry forbids. Where it makes a site's atoms differ, the largest is given. An NQR line leaves out the hyperfine field of that order, which would split it.", "The remaining notes are on the crystal's structure and ground state.", "In our tests on oxides, the gap in r²SCAN with a U missed measured ones by 0.5 eV on average, and was about as often too wide as too narrow.", "r²SCAN+U can choose the wrong magnetic order, or give one to a crystal that really has none."], "caution": "Some of these results are doubtful; see the notes after them.", "structure": {"cell": {"a": 8.425, "c": 8.403}, "sites": [["Mg", "1a", 0, 0, 0], ["Mg", "1b", 0, 0, 0.5], ["Mg", "2e", 0, 0.5, 0.5], ["Mg", "2f", 0, 0.5, 0], ["Mg", "4j", 0.2505, 0.2505, 0], ["Mg", "4k", 0.2503, 0.2503, 0.5], ["Mg", "8s", 0.2499, 0, 0.2501], ["Mg", "8t", 0.2492, 0.5, 0.2495], ["Ni", "1c", 0.5, 0.5, 0], ["Fe", "1d", 0.5, 0.5, 0.5], ["O", "2g", 0, 0, 0.2496], ["O", "2h", 0.5, 0.5, 0.2509], ["O", "4i", 0, 0.5, 0.2487], ["O", "4l", 0.2501, 0, 0], ["O", "4m", 0.2492, 0, 0.5], ["O", "4n", 0.2493, 0.5, 0], ["O", "4o", 0.2434, 0.5, 0.5], ["O", "8r", 0.2505, 0.2505, 0.2498]], "relaxed_in": "r²SCAN+U (U = 2.4 eV on Ni and 2.5 eV on Fe)", "starting_structure": "a calculated one from the Materials Project"}, "values": {"sites": {"Mg1": {"Vzz_1e21_V_per_m2": -0.133, "asymmetry": 0.0, "Vzz_axis": "along c (towards a neighbouring O)", "isotope": "25Mg", "quadrupole_coupling_size_MHz": 0.641, "highest_NQR_line_MHz": 0.192}, "Mg2": {"Vzz_1e21_V_per_m2": 0.089, "asymmetry": 0.0, "Vzz_axis": "along c (towards a neighbouring O)", "isotope": "25Mg", "quadrupole_coupling_size_MHz": 0.428, "highest_NQR_line_MHz": 0.128}, "Mg3": {"Vzz_1e21_V_per_m2": -0.69, "asymmetry": 0.04, "Vzz_axis": "at right angles to c (towards a neighbouring O)", "isotope": "25Mg", "quadrupole_coupling_size_MHz": 3.32, "highest_NQR_line_MHz": 0.997}, "Mg4": {"Vzz_1e21_V_per_m2": 0.29, "asymmetry": 0.99, "isotope": "25Mg", "quadrupole_coupling_size_MHz": 1.38, "highest_NQR_line_MHz": 0.365}, "Mg5": {"Vzz_1e21_V_per_m2": -0.118, "asymmetry": 0.34, "Vzz_axis": "along c (towards a neighbouring O)", "isotope": "25Mg", "quadrupole_coupling_size_MHz": 0.569, "highest_NQR_line_MHz": 0.167}, "Mg6": {"Vzz_1e21_V_per_m2": 0.121, "asymmetry": 0.31, "Vzz_axis": "at right angles to c", "isotope": "25Mg", "quadrupole_coupling_size_MHz": 0.581, "highest_NQR_line_MHz": 0.171}, "Mg7": {"Vzz_1e21_V_per_m2": -0.119, "asymmetry": 0.81, "Vzz_axis": "towards a neighbouring O", "isotope": "25Mg", "quadrupole_coupling_size_MHz": 0.574, "highest_NQR_line_MHz": 0.156}, "Mg8": {"Vzz_1e21_V_per_m2": 0.136, "asymmetry": 0.4, "Vzz_axis": "towards a neighbouring O", "isotope": "25Mg", "quadrupole_coupling_size_MHz": 0.655, "highest_NQR_line_MHz": 0.191}, "Ni": {"Vzz_1e21_V_per_m2": 0.176, "asymmetry": 0.0, "isotope": "61Ni", "quadrupole_coupling_size_MHz": 0.689, "highest_NQR_line_MHz": 0.345}, "Fe": {"Vzz_1e21_V_per_m2": 18.7, "asymmetry": 0.0}, "O1": {"Vzz_1e21_V_per_m2": -0.124, "asymmetry": 0.0, "isotope": "17O", "quadrupole_coupling_size_MHz": 0.077, "highest_NQR_line_MHz": 0.023}, "O2": {"Vzz_1e21_V_per_m2": 3.87, "asymmetry": 0.0, "isotope": "17O", "quadrupole_coupling_size_MHz": 2.39, "highest_NQR_line_MHz": 0.718}, "O3": {"Vzz_1e21_V_per_m2": 0.11, "asymmetry": 0.61, "isotope": "17O", "quadrupole_coupling_size_MHz": 0.068, "highest_NQR_line_MHz": 0.019}, "O4": {"Vzz_1e21_V_per_m2": 0.069, "asymmetry": 0.7, "isotope": "17O", "quadrupole_coupling_size_MHz": 0.043, "highest_NQR_line_MHz": 0.012}, "O5": {"Vzz_1e21_V_per_m2": 0.145, "asymmetry": 0.62, "isotope": "17O", "quadrupole_coupling_size_MHz": 0.09, "highest_NQR_line_MHz": 0.025}, "O6": {"Vzz_1e21_V_per_m2": 2.52, "asymmetry": 0.0, "isotope": "17O", "quadrupole_coupling_size_MHz": 1.56, "highest_NQR_line_MHz": 0.468}, "O7": {"Vzz_1e21_V_per_m2": 1.1, "asymmetry": 0.77, "isotope": "17O", "quadrupole_coupling_size_MHz": 0.683, "highest_NQR_line_MHz": 0.187}, "O8": {"Vzz_1e21_V_per_m2": 0.084, "asymmetry": 0.56, "isotope": "17O", "quadrupole_coupling_size_MHz": 0.052, "highest_NQR_line_MHz": 0.015}}}, "ground_state": {"method": "r²SCAN+U", "program": "our DFT code", "energy_above_hull_meV_per_atom": 5, "magnetic_order": "ferrimagnetic", "kind_of_order_is_decided_in_this_method": false}, "notes_on_the_results": {"notes": ["Where the asymmetry is near 1, Vzz's sign and axis say little.", "The remaining notes are on the crystal's structure and ground state.", "The lowest calculated mixture of competing phases rests on the fitted energy of Ni, with which that metal's compounds are usually off by 0.1 eV for each of its atoms, and seldom by over 0.3. Alloys and other metal-rich compounds of Ni are left out in r²SCAN+U, and one of them might lower the mixture.", "The magnetic order is undecided, since the lowest states are too close to rank with confidence.", "The electrons with a U may settle in several states, and this is the lowest that a search found in this cell."]}, "run_times": {"this_property": ["Our DFT code, r²SCAN+U single point with electric field gradients (64 atoms, 96 k-points, spin-polarised): 73 s on 16 vCPUs (AMD EPYC)."]}}